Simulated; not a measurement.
{"formula": "CaLa2RuO6", "space_group": "P2_1/c", "property": "electronic permittivity and Born charges", "method": {"name": "HSE06 perturbation theory, with the ions held, on the structure from r²SCAN, in its magnetic order", "program": "dft", "known_error": "In our tests of HSE06 on 15 magnetic insulators, beside four in which it gave no value or didn't finish, the electronic permittivity was typically 6% from the measured one, and no crystal's mean error was much over 10%, except in two compounds of Eu, whose values were 20 and 51% too high, but no tested crystal had a moment on a 4d or 5d metal."}, "notes": ["The indices and the reflectance, at normal incidence, hold well below the gap and above the vibrations, and the polarisability is by Clausius and Mossotti's relation. A single permittivity is a mean over directions, and the single index and the reflectance follow from the mean electronic permittivity. The principal indices are listed lowest first, and the birefringence is their spread.", "Tensors have x along a and y in the plane of a and b, and a Born tensor is that of the atom at its site's listed position, with a row for each direction of the field. An element's sites are numbered in the structure's order.", "The structure's stability wasn't tested in HSE06.", "The remaining notes are on the crystal's structure and ground state.", "r²SCAN can choose the wrong magnetic order, or give one to a crystal that really has none."], "caution": "Some of these results are doubtful; see the notes after them.", "values": {"electronic_permittivity": 4.71, "refractive_index": 2.17, "principal_refractive_indices": [2.14, 2.186, 2.188], "birefringence": 0.047, "reflectance_below_the_gap": 0.136, "electronic_polarisability_Å3_per_formula_unit": 18.1, "electronic_permittivity_tensor": [[4.76, 0, -0.07], [0, 4.78, 0], [-0.07, 0, 4.61]], "born_charges_e": [{"site": "Ca", "mean": 2.77, "tensor": [[2.75, -0.27, 0.31], [0.08, 2.83, 0.09], [-0.17, 0.19, 2.74]]}, {"site": "La", "mean": 4.2, "tensor": [[4.34, -0.35, -0.28], [-0.18, 4.3, 0.1], [0.12, 0.42, 3.96]]}, {"site": "Ru", "mean": 4.02, "tensor": [[4.4, 0.36, 0.12], [0.05, 3.73, -0.14], [-0.33, 0.11, 3.94]]}, {"site": "O1", "mean": -2.54, "tensor": [[-2.59, -0.39, -0.56], [-0.4, -1.95, 0.35], [-0.57, 0.21, -3.09]]}, {"site": "O2", "mean": -2.54, "tensor": [[-3.06, 0.6, 0.34], [0.59, -2.4, -0.13], [0.41, -0.06, -2.15]]}, {"site": "O3", "mean": -2.52, "tensor": [[-2.27, -0.37, 0.29], [-0.36, -3.23, 0.64], [0.29, 0.61, -2.05]]}]}, "structure": {"cell": {"a": 5.694, "b": 5.899, "c": 9.863, "beta": 124.31}, "sites": [["Ca", "2a", 0, 0, 0], ["La", "4e", 0.2669, 0.0605, 0.7516], ["Ru", "2d", 0.5, 0, 0.5], ["O", "4e", 0.1579, 0.0364, 0.2677], ["O", "4e", 0.2638, 0.6811, 0.0503], ["O", "4e", 0.3821, 0.2137, 0.0628]], "relaxed_in": "r²SCAN", "starting_structure": "a calculated one from the Alexandria database"}, "ground_state": {"method": "r²SCAN", "program": "dft", "energy_above_hull_meV_per_atom": 8, "magnetic_order": "ferromagnetic"}, "notes_on_the_results": {"notes": ["Where the gap without exact exchange is narrow or closed, as it is here, HSE06's electronic permittivity can be far off.", "The remaining notes are on the crystal's structure and ground state.", "Without a U, the gap in r²SCAN of a compound with moments on an open d shell can be several times too narrow.", "The ground state leaves out spin–orbit coupling, which is strong on Ru, and can change or remove the moments, and with them the order and any gap."]}, "run_times": {"this_property": ["HSE06 single point (20 atoms, 36 k-points, spin-polarised): 1.7 min on 16 vCPUs (Intel Xeon).", "HSE06 DFPT permittivity and Born charges with their ground state (20 atoms, 36 k-points, further k-points of its own for the field's response, spin-polarised): 11 min on 32 vCPUs (Intel Xeon).", "Together these used 6.2 vCPU-hours."]}}